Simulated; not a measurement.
{"property": "binding energies and charge levels of a defect pair", "host": "diamond", "formula": "C", "space_group": "Fd-3m", "defect": "Al on a site of C next to O on a site of C", "symbol": "Al_C–O_C", "method": "The defects' values and the gaps are calculated by DFT, and not measured. The main ones are the hybrid HSE06's, with r²SCAN's beside them where those were obtained. The program is the DFT code, a plane-wave PAW code, at 420 eV, with one mean-value k-point in each supercell. In every functional the cell is held at r²SCAN's lattice, and the host's sites and the distances between them are r²SCAN's. At each charge r²SCAN relaxed many starts in the small cell (sites, bonds made or broken, spins and random moves), and the best of those in the main cell. HSE06 then relaxed the best few at the charges that might be stable, with further starts where a carrier might settle on one atom. In the main cell the lowest states' energies add r²SCAN's change from that k-point to a 2×2×2 mesh. Charged cells have Kumagai and Oba's correction (Phys. Rev. B 89, 195205), by our own code, with the static permittivity. Band edges are the perfect crystal's in the same functional, a hybrid's from a coarse mesh plus r²SCAN's change to a fine one, and they aren't shifted to the measured gap. As a check of the size, r²SCAN's lowest structures were relaxed again in the large cell. There is no spin–orbit coupling, dispersion term or vibrational energy. Each run's spin is collinear and fixed. Open shells with no net spin were tried only on dangling bonds in a covalent crystal, or where some moments had turned over by themselves. Holes on separate anions were mostly tried only with parallel spins, so their net spin is undecided.", "known_error": "Against 60 measured levels of pairs, most of them in Si and none a deep one in an oxide, this method's HSE06 missed by 0.09 eV on average and by at most 0.42, so close levels or spins may be in the wrong order, and 14 of the 60 came out metastable or at or beyond a band's edge. Against 18 measured binding energies HSE06 missed by 0.21 eV on average and by at most 0.74, nearly always binding too strongly. Other functionals' values weren't checked against measurements. Levels in wide-gap oxides and nitrides are probably less sure, since they move with the share of exact exchange. The large cell moved about 95% of r²SCAN's levels and bindings by 0.09 eV or less, though it tends to move a layered host's further. Searching 61 defects again, with three times the random moves, found a lower state in HSE06 for 5 of them, by 0.2 to 0.5 eV, and at 7 of 183 stable charges.", "definitions": "The two parts are nearest neighbours of their kinds of site, and an interstitial lies beside its partner or on an atom beside it. A binding energy is the separate parts' energy less the pair's, so it's positive where they attract. At a fixed charge the parts share it in the cheapest way that their counted states allow, which may leave a hole (h⁺) or an electron (e⁻) to the crystal. At a given Fermi level each has its own stable charge, and electrons come and go at that level. A neutral defect is the lowest of its neutral state and its charged ones with their carriers given to the crystal, at the band's edge or self-trapped. Each charge has the lowest sites, shape and spin that were found for it, so a level may join states on unlike sites. Levels are thermodynamic. Stable charges, structures and unlabelled values are HSE06's. A level at or just beyond an edge is of a localised state, and may lie inside the real gap, above all where HSE06's is too narrow. Another functional's values are for the same charges, from its own valence band, and may lie outside its own gap. They're left out where no such state was obtained in it, or its lowest isn't counted. A state isn't counted if a carrier has over 30% of its weight spread on the far half of the atoms, so shallow, hydrogen-like levels are missing, and such a donor or acceptor shows as charged across the gap. Nor is one in which the host breaks down at an extreme charge, by joining its anions with more holes than the parts bring or by further atoms leaving their sites, though most that have a milder charge's shape do count, as do most pairs with v_O at +2. Such states weren't searched in full. A state's energy is its cell's less the perfect cell's, with its electrons exchanged at the valence band's top and no reservoir for its atoms. Its nearest atoms are in Å from its middle. An atom's moment is the spin in its share of the cell, which can be a neighbour's dangling bond's. A small v is a vacancy.", "notes_with_values_in_HSE06_unless_they_name_another_method": ["Some of these results are doubtful; see the notes after them."], "band_gap_eV": {"HSE06": 5.3, "r2SCAN": 4.36}, "binding_energies": {"at_fixed_charge": [{"reaction": "Al_C(0) + O_C(+1) → Al_C–O_C(+1)", "binding_eV": {"HSE06": 4.64, "r2SCAN": 4.38, "r2SCAN_in_the_large_cell": 4.33}}, {"reaction": "Al_C(-1) + O_C(+1) → Al_C–O_C(0)", "binding_eV": {"HSE06": 4.5, "r2SCAN": 4.42, "r2SCAN_in_the_large_cell": 4.43}}, {"reaction": "Al_C(-1) + O_C(0) → Al_C–O_C(-1)", "binding_eV": {"HSE06": 3.6, "r2SCAN": 3.4, "r2SCAN_in_the_large_cell": 3.41}}, {"reaction": "Al_C(-1) + O_C(-1) → Al_C–O_C(-2)", "binding_eV": {"HSE06": 3.07, "r2SCAN": 3.03, "r2SCAN_in_the_large_cell": 3.01}}], "by_fermi_level_in_HSE06": [{"fermi_level": "the valence band's top", "reaction": "Al_C(+1) + O_C(+2) + 2 e⁻ → Al_C–O_C(+1)", "binding_eV": {"HSE06": 4.23}}, {"fermi_level": "mid-gap", "reaction": "Al_C(-1) + O_C(0) → Al_C–O_C(0) + e⁻", "binding_eV": {"HSE06": 3.92}}, {"fermi_level": "the conduction band's bottom", "reaction": "Al_C(-1) + O_C(-2) → Al_C–O_C(-2) + e⁻", "binding_eV": {"HSE06": 2.94}}], "between_neutral_defects_in_HSE06": {"binding_eV": {"HSE06": 5.69}, "with_their_carriers_in_the_crystal": []}, "further_apart_in_r2SCAN": {"charge": 1, "about": "Some pairings beyond nearest neighbours, on the nearest pair's kinds of site, each relaxed once at its spin, with no search. A negative energy means that it's bound more strongly.", "pairings": [{"sites_apart_Å": 2.52, "energy_above_the_nearest_pair_eV": {"r2SCAN": 3.34}}, {"sites_apart_Å": 2.95, "energy_above_the_nearest_pair_eV": {"r2SCAN": 3.02}}, {"sites_apart_Å": 3.56, "energy_above_the_nearest_pair_eV": {"r2SCAN": 3.79}}]}}, "stable_charges_in_HSE06": [1, 0, -1, -2], "charge_transition_levels": [{"transition": "(+1/0)", "above_valence_band_eV": {"HSE06": 1.02, "r2SCAN": 0.53, "r2SCAN_in_the_large_cell": 0.5}, "below_conduction_band_in_HSE06_eV": 4.28}, {"transition": "(0/-1)", "above_valence_band_eV": {"HSE06": 2.97, "r2SCAN": 2.54, "r2SCAN_in_the_large_cell": 2.53}, "below_conduction_band_in_HSE06_eV": 2.33}, {"transition": "(-1/-2)", "above_valence_band_eV": {"HSE06": 4.65, "r2SCAN": 3.9, "r2SCAN_in_the_large_cell": 3.9}, "below_conduction_band_in_HSE06_eV": 0.66}], "levels_at_or_just_beyond_an_edge_in_HSE06": [{"transition": "(-2/-3)", "above_valence_band_eV": {"HSE06": 5.37, "r2SCAN": 4.82, "r2SCAN_in_the_large_cell": 4.8}, "below_conduction_band_in_HSE06_eV": -0.07}], "parts_alone": {"Al_C": {"stable_charges_in_HSE06": [1, 0, -1], "charge_transition_levels": [{"transition": "(+1/0)", "above_valence_band_eV": {"HSE06": 0.09, "r2SCAN": -0.12, "r2SCAN_in_the_large_cell": -0.05}, "below_conduction_band_in_HSE06_eV": 5.22}, {"transition": "(0/-1)", "above_valence_band_eV": {"HSE06": 0.88, "r2SCAN": 0.57, "r2SCAN_in_the_large_cell": 0.6}, "below_conduction_band_in_HSE06_eV": 4.43}]}, "O_C": {"stable_charges_in_HSE06": [2, 1, 0, -1, -2], "charge_transition_levels": [{"transition": "(+2/+1)", "above_valence_band_eV": {"HSE06": 0.33, "r2SCAN": -0.09, "r2SCAN_in_the_large_cell": -0.11}, "below_conduction_band_in_HSE06_eV": 4.97}, {"transition": "(+1/0)", "above_valence_band_eV": {"HSE06": 2.07, "r2SCAN": 1.52, "r2SCAN_in_the_large_cell": 1.51}, "below_conduction_band_in_HSE06_eV": 3.23}, {"transition": "(0/-1)", "above_valence_band_eV": {"HSE06": 4.11, "r2SCAN": 3.53, "r2SCAN_in_the_large_cell": 3.51}, "below_conduction_band_in_HSE06_eV": 1.19}, {"transition": "(-1/-2)", "above_valence_band_eV": {"HSE06": 5.18, "r2SCAN": 4.61, "r2SCAN_in_the_large_cell": 4.56}, "below_conduction_band_in_HSE06_eV": 0.12}]}}, "states": [{"method": "HSE06, with r²SCAN's change to the finer mesh in its energy", "charge": 2, "stable_for_fermi_levels_eV": null, "net_spin_μB": 1, "structure": "One Al lies on a 4-fold site of C, with 1 O at 1.75 Å and 3 C at 1.76 to 1.80 Å. One O lies on a 4-fold site of C, with 3 C at 1.59 to 1.63 Å and 1 Al at 1.75 Å. Those two atoms are 1.75 Å apart. Its largest moments, in μB, are 0.18 on C and 0.18 on C.", "energy_eV": {"HSE06": -593.199}, "of_which_Kumagai_Oba_correction_eV": 1.243}, {"method": "HSE06, with r²SCAN's change to the finer mesh in its energy", "charge": 1, "stable_for_fermi_levels_eV": [0.0, 1.02], "net_spin_μB": 0, "structure": "One O lies on a 4-fold site of C, with 3 C at 1.60 to 1.61 Å and 1 Al at 1.77 Å. One Al lies on a 4-fold site of C, with 3 C at 1.76 to 1.77 Å and 1 O at 1.77 Å. Those two atoms are 1.77 Å apart.", "energy_eV": {"HSE06": -593.84}, "of_which_Kumagai_Oba_correction_eV": 0.362, "nearest_atoms": ["O -0.51 0.51 -0.51", "Al 0.51 -0.51 0.51", "C 0.56 1.35 -1.36", "C -1.36 -0.56 -1.36", "C -1.36 1.36 0.56", "C 1.52 0.54 1.52", "C -0.54 -1.52 1.52", "C 1.52 -1.52 -0.54"]}, {"method": "HSE06, with r²SCAN's change to the finer mesh in its energy", "charge": 0, "stable_for_fermi_levels_eV": [1.02, 2.97], "net_spin_μB": 1, "structure": "One O lies 0.38 Å from a 4-fold site of C, with 2 C at 1.45 Å and 1 Al at 1.71 Å. One Al lies on a 4-fold site of C, with 1 O at 1.71 Å and 3 C at 1.77 to 1.79 Å. Those two atoms are 1.71 Å apart. Its largest moments, in μB, are 0.66 on C and 0.10 on O.", "energy_eV": {"HSE06": -592.817}, "of_which_Kumagai_Oba_correction_eV": 0, "nearest_atoms": ["O -0.41 0.62 -0.41", "Al 0.41 -0.62 0.41", "C 0.51 1.27 -1.33", "C -1.33 1.27 0.51", "C -0.57 -1.65 1.47", "C 1.47 -1.65 -0.57", "C 1.47 0.38 1.47", "C -1.46 -0.85 -1.46"]}, {"method": "HSE06, with r²SCAN's change to the finer mesh in its energy", "charge": -1, "stable_for_fermi_levels_eV": [2.97, 4.65], "net_spin_μB": 0, "structure": "One O lies 0.60 Å from a 4-fold site of C, with 2 C at 1.39 Å and 1 Al at 1.68 Å. One Al lies 0.34 Å from a 4-fold site of C, with 1 O at 1.68 Å and 4 C at 1.79 to 2.23 Å. Those two atoms are 1.68 Å apart.", "energy_eV": {"HSE06": -589.843}, "of_which_Kumagai_Oba_correction_eV": 0.25, "nearest_atoms": ["O -0.29 0.74 -0.29", "Al 0.29 -0.74 0.29", "C 0.57 1.22 -1.27", "C -1.27 1.22 0.57", "C -0.51 -1.76 1.52", "C 1.52 -1.76 -0.51", "C 1.46 0.23 1.46"], "next_state_found": {"method": "HSE06", "higher_by_eV": {"HSE06": 0.37}, "net_spin_μB": 0, "structure": "One Al lies on a 4-fold site of C, with 1 O at 1.66 Å and 3 C at 1.79 to 1.81 Å. One O lies 0.45 Å from a 4-fold site of C, with 1 C at 1.32 Å and 1 Al at 1.66 Å. Those two atoms are 1.66 Å apart. Its largest moments, in μB, are -0.60 on C and 0.60 on C. With opposed moments it may be a broken-symmetry stand-in, in which case the true spin state and the gaps to other spins may differ."}}, {"method": "HSE06, with r²SCAN's change to the finer mesh in its energy", "charge": -2, "stable_for_fermi_levels_eV": [4.65, 5.3], "net_spin_μB": 1, "structure": "One Al lies 0.41 Å from a 4-fold site of C, with 1 O at 1.64 Å and 4 C at 1.81 to 2.20 Å. One O lies 0.64 Å from a 4-fold site of C, with 1 C at 1.28 Å and 1 Al at 1.64 Å. Those two atoms are 1.64 Å apart. Its largest moments, in μB, are 0.59 on C and 0.13 on O.", "energy_eV": {"HSE06": -585.197}, "of_which_Kumagai_Oba_correction_eV": 1.124, "nearest_atoms": ["Al -0.68 0.17 -0.42", "O 0.68 -0.17 0.42", "C 1.20 0.66 1.25", "C -1.78 -0.55 -1.66", "C -1.75 1.45 0.35", "C 1.14 -1.46 -0.87", "C 0.20 1.42 -1.60", "C 1.97 -0.34 2.08", "C 1.99 1.48 0.26"]}, {"method": "HSE06, with r²SCAN's change to the finer mesh in its energy", "charge": -3, "stable_for_fermi_levels_eV": null, "net_spin_μB": 0, "structure": "One Al lies 0.55 Å from a 4-fold site of C, with 1 O at 1.62 Å and 5 C at 1.83 to 2.19 Å. One O lies 0.72 Å from a 4-fold site of C, with 1 C at 1.24 Å and 1 Al at 1.62 Å. Those two atoms are 1.62 Å apart.", "energy_eV": {"HSE06": -579.822}, "of_which_Kumagai_Oba_correction_eV": 2.604}], "search": {"charges_tried": [-5, -4, -3, -2, -1, 0, 1, 2, 3], "r2SCAN_relaxations_in_the_small_cell": 327, "r2SCAN_relaxations_in_the_main_cell": 26, "HSE06_relaxations": 14}, "host_crystal": {"lattice": "relaxed in r²SCAN", "primitive_cell_Å": ["0.0000 1.7800 -1.7800", "-1.7800 -1.7800 0.0000", "0.0000 1.7800 1.7800"], "atoms_Å": ["C -1.3350 0.4450 -1.3350", "C -0.4450 1.3350 1.3350"], "static_permittivity_in_r2SCAN_xx_yy_zz": [5.8, 5.8, 5.8], "supercells": {"small": {"atoms": 96, "nearest_image_Å": 8.7}, "main": {"atoms": 216, "nearest_image_Å": 10.7, "matrix": [[-3, 0, 3], [-3, 0, -3], [-3, -6, -3]], "k_point": [0.23, -0.23, -0.25]}, "large": {"atoms": 512, "nearest_image_Å": 14.2}}}, "notes_on_the_results": {"notes_with_values_in_HSE06_unless_they_name_another_method": ["Al_C–O_C(-3) has a charge correction of 2.6 eV, so its energy is less sure.", "O_C(0) has another spin within 0.1 eV, so its spin is undecided."]}, "run_times": ["search of many r²SCAN relaxations, four at a time, in the small cell, 13 runs (96 atoms): 267 to 811 s each on 16 vCPUs (AMD EPYC).", "r²SCAN relaxation, in the main cell, 30 runs: 29 to 152 s each on 8 vCPUs (AMD EPYC, Intel Xeon).", "HSE06 band edges, in the primitive cell (2 atoms): 8 s on 32 vCPUs (AMD EPYC).", "r²SCAN band edges, in the primitive cell, 2 runs (2 atoms): 6 to 27 s each on 32 vCPUs (AMD EPYC).", "HSE06 relaxation, in the main cell, 15 runs: 4 to 14 s each on one H100.", "r²SCAN single point, in the main cell on 2×2×2 k-points, 17 runs: 30 to 129 s each on 16 vCPUs (AMD EPYC, Intel Xeon).", "r²SCAN single point, in the main cell, 6 runs: 22 to 48 s each on 8 vCPUs (AMD EPYC).", "r²SCAN relaxation, in the large cell: 44 s on 32 vCPUs (AMD EPYC).", "r²SCAN relaxation, in the large cell, 5 runs: 6 to 9 s each on one H100."]}